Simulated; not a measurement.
{"formula": "Tl3OCl", "space_group": "P6_3/mmc", "property": "electric field gradients and quadrupole couplings", "method": {"name": "r²SCAN+rVV10", "program": "dft", "known_error": "In our tests on 74 crystals, 83 quadrupole couplings of various elements lay typically 10% from the measured ones, and within 25% four times in five, though small ones can be far off."}, "notes": ["The gradients are for atoms at rest. Vzz is the tensor's principal value of largest size. A coupling is the size of eQVzz/h, for the isotope's tabulated quadrupole moment Q (Stone, IAEA, INDC(NDS)-0833, 2021).", "Spin–orbit coupling is left out, which can move the gradients at and beside Tl. In our tests it moved some heavy elements' by next to nothing, and Bi's in Bi₂Se₃ by over half.", "We haven't compared a gradient at Tl with measurement, so the known error doesn't cover it.", "The remaining notes are on the crystal's structure and ground state.", "The gap in r²SCAN+rVV10 is typically 20 to 30% too narrow, by our tests.", "With spin–orbit coupling a gap in r²SCAN+rVV10 is usually too narrow, so it needn't be nearer the real one than the gap without."], "caution": "Some of these results are doubtful; see the notes after them.", "values": {"sites": {"Tl": {"Vzz_1e21_V_per_m2": -26.7, "asymmetry": 0.9}, "O": {"Vzz_1e21_V_per_m2": -1.55, "asymmetry": 0.0, "isotope": "17O", "quadrupole_coupling_size_MHz": 0.96, "highest_NQR_line_MHz": 0.288}, "Cl": {"Vzz_1e21_V_per_m2": -2.63, "asymmetry": 0.0, "Vzz_axis": "along c", "isotope": "35Cl", "quadrupole_coupling_size_MHz": 5.19, "highest_NQR_line_MHz": 2.59}}}, "structure": {"cell": {"a": 6.866, "c": 6.231}, "sites": [["Tl", "6h", 0.8334, 0.6668, 0.25], ["O", "2a", 0, 0, 0], ["Cl", "2c", "1/3", "2/3", 0.25]], "relaxed_in": "r²SCAN+rVV10", "starting_structure": "a calculated one from the Open Quantum Materials Database"}, "ground_state": {"method": "r²SCAN+rVV10", "program": "dft", "energy_above_hull_meV_per_atom": 34, "magnetic_order": "none"}, "notes_on_the_results": {"notes": ["By Löwdin's projections, Cl's p orbital along the axis of Vzz holds 1.85 electrons, and the two across it 1.80 each on average. These counts move charge from anions to cations, so they compare only between sites with like neighbours, and to about 0.03 electron. In our tests an imbalance of under 0.2 electron followed the gradient poorly.", "Where the asymmetry is near 1, Vzz's sign and axis say little."]}, "run_times": {"this_property": ["r²SCAN+rVV10 single point with electric field gradients (10 atoms, 6×6×6 k-mesh): 20 s on 4 vCPUs (Intel Xeon).", "r²SCAN+rVV10 single point (10 atoms, 6×6×6 k-mesh): 34 s on 4 vCPUs (Intel Xeon).", "Together these used 3.6 vCPU-minutes."]}}